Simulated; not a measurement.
{"material": "amorphous Ge₃₃Te₄₇Se₂₀", "nominal_atomic_percent": {"Ge": 33.0, "Se": 20.0, "Te": 47.0}, "how_its_cells_were_made": "A learned potential (a NEP) cooled 6 melts of about 100 atoms (starting temperature 1200 K) at 0.7 K/ps, under 0.3 GPa, and another, PET-MAD, annealed them. VASP, in r²SCAN+rVV10 without spin, then relaxed each glass's atoms and volume at 0 K. The melts were cooled under a load, which was chosen to bring six trial glasses near their measured densities. So fast a quench leaves more disorder than a real glass has, and the composition may really crystallise or unmix.", "cell": "Number 2 of 6. One cell's values scatter about the glass's.", "atoms_in_the_cell": {"Ge": 33, "Se": 20, "Te": 47}, "structure": {"method": "A learned potential's quench, last relaxed in r²SCAN+rVV10 by our DFT code.", "cubic_cell_side_angstrom": 14.945, "positions_angstrom": {"Ge": [[13.93, 14.92, 0.83], [12.63, 10.55, 1.67], [4.16, 14.29, 10.68], [3.75, 8.94, 11.63], [6.47, 11.49, 10.87], [8.96, 10.46, 2.18], [4.8, 7.38, 8.19], [9.3, 13.92, 4.21], [13.27, 3.12, 2.47], [11.27, 4.58, 5.93], [3.1, 6.52, 11.41], [0.29, 6.81, 3.06], [3.28, 7.28, 14.81], [4.07, 2.72, 11.99], [13.26, 3.34, 11.01], [12.39, 8.45, 8.06], [0.79, 13.3, 3.87], [1.3, 3.44, 3.83], [12.06, 1.55, 8.36], [0.98, 0.8, 9.83], [14.04, 13.07, 14.08], [5.6, 9.49, 5.42], [4.14, 11.22, 2.94], [0.75, 8.57, 9.76], [8.6, 1.4, 6.51], [12.31, 7.27, 11.58], [8.79, 8.24, 8.13], [5.33, 9.34, 1.59], [2.28, 14.84, 2.6], [9.72, 9.6, 10.02], [7.39, 4.68, 7.4], [6.27, 4.5, 14.38], [11.63, 14.62, 11.44]], "Se": [[1.95, 5.89, 13.37], [13.31, 1.14, 12.24], [11.84, 10.36, 9.31], [5.66, 1.27, 11.06], [6.1, 9.17, 11.21], [2.56, 10.12, 9.94], [12.39, 6.44, 9.35], [6.65, 9.3, 7.62], [1.63, 6.37, 9.54], [7.07, 11.07, 0.97], [12.83, 9.93, 4.02], [12.33, 1.76, 0.73], [5.56, 11.82, 4.86], [8.79, 4.85, 5.44], [14.58, 11.12, 0.43], [8.25, 14.06, 6.5], [14.39, 1.98, 4.24], [1.17, 0.93, 0.75], [7.53, 2.45, 8.33], [8.8, 11.74, 10.38]], "Te": [[6.95, 14.84, 2.99], [1.4, 13.15, 12.79], [7.69, 3.98, 1.53], [0.14, 13.78, 6.31], [8.82, 11.24, 4.77], [9.68, 7.97, 2.14], [0.24, 13.26, 10.36], [10.57, 8.0, 6.21], [9.31, 0.74, 11.93], [10.74, 3.03, 10.03], [10.66, 12.19, 1.32], [8.43, 13.56, 13.69], [11.19, 1.75, 5.91], [6.66, 8.02, 3.58], [2.98, 9.77, 13.97], [11.56, 11.68, 5.34], [12.48, 5.15, 13.13], [2.62, 13.03, 7.29], [4.29, 2.88, 14.57], [12.0, 12.36, 12.64], [3.32, 8.76, 6.35], [7.92, 1.04, 0.63], [3.16, 0.6, 8.31], [5.82, 7.03, 14.25], [7.77, 2.45, 4.31], [1.26, 5.52, 5.3], [1.68, 10.86, 3.75], [8.14, 4.26, 12.57], [9.95, 8.24, 12.21], [12.04, 8.25, 0.64], [14.32, 8.92, 11.95], [1.55, 2.18, 11.98], [10.01, 4.66, 14.68], [0.42, 4.47, 1.53], [5.81, 12.85, 13.03], [14.78, 9.18, 7.37], [11.81, 14.01, 8.88], [14.54, 2.38, 8.25], [13.33, 13.74, 3.03], [5.6, 12.89, 8.9], [11.58, 4.92, 3.22], [4.93, 4.81, 10.73], [3.44, 1.94, 3.8], [2.96, 6.89, 2.4], [8.24, 6.08, 9.42], [5.15, 5.41, 6.4], [3.94, 13.29, 1.34]]}}, "density": {"method": "The volume that VASP's r²SCAN+rVV10 gave after the learned potential's quench.", "known_error": "It was about 4% under the measured density in 32 chalcogenide glasses and films.", "g_per_cm3": 4.96}, "thermal_conductivity": {"method": "Calculated by the harmonic theory of Allen and Feldman, in r²SCAN+rVV10 without spin, by our plane-wave PAW DFT code. That relaxed the cell's atoms again at its volume, to 0.003 eV/Å, and found its force constants by perturbation theory, at 300 eV and Γ. They were interpolated to 4×4×4 wavevectors, with the long-ranged forces of the Born charges. A mode's diffusivity sums its couplings to the others by the heat flux, and we gave that sum's delta function a Gaussian's standard deviation of 0.32 meV, which is four spacings of the lower half of the modes. The modes have Bose–Einstein statistics, and the structure is frozen at every temperature. Anharmonicity, the long free paths of sound waves, any electrons' heat and a film's interfaces are left out.", "known_error": "It usually reads low, and it failed its check on changes. For about 35 chalcogenide glasses and films at room temperature, it gave a median of about 0.75 of the measured value, and 0.6 to 1.15 for eight in ten. Most bulk selenides read about 0.7, as did Ge₂Sb₂Te₅, the best-measured film, while one laboratory's films and two Te-rich glasses mostly read high. It followed the changes among bulk Ge–Ga–Se glasses, but among like tellurides it did worse than assuming none. Other temperatures are unchecked, and many such glasses soften or crystallise below 600 K.", "at_300_k_w_per_m_k": 0.116, "along_x_y_and_z_at_300_k_w_per_m_k": [0.129, 0.117, 0.101], "by_temperature_w_per_m_k": {"100 K": 0.108, "150 K": 0.112, "200 K": 0.114, "250 K": 0.115, "300 K": 0.116, "400 K": 0.116, "500 K": 0.117, "600 K": 0.117}}, "dielectric_response": {"method": "Perturbation theory in r²SCAN+rVV10 by our DFT code, on one shifted k-point, with the ions' part from the harmonic modes at Γ. One soft mode can dominate that part in a cell.", "known_error": "These weren't checked against measurements, and defect levels in a quenched cell's gap can inflate them. In 99 chalcogenide cells the electronic constant was a median 6% above that of a method in VASP, and the static one 9%. In this cell, the program warned that the k-points may be too few for this response.", "electronic_dielectric_constant": 10.4, "static_dielectric_constant": 15.0, "mean_born_charges_e": {"Ge": 2.11, "Se": -1.65, "Te": -0.78}}, "run_times": ["r²SCAN+rVV10 relaxation, perturbation theory with a field and Allen–Feldman sums in our DFT code (100 atoms): 2,886 s on 16 vCPUs (AMD EPYC)."]}